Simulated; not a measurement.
{"formula": "C7H7N3O2", "space_group": "Pc", "property": "spin–orbit splittings at the band edges", "method": {"name": "r²SCAN with spin–orbit coupling", "program": "dft", "known_error": "In our tests on 11 semiconductors with no atom heavier than tellurium, r²SCAN's split-off energies were typically 5% under the measured ones (in Carrier and Wei, arXiv:cond-mat/0403409), while its gaps are usually too narrow, and its spin splittings have had only one test against measurement (Sakano et al., arXiv:1205.3005)."}, "notes": ["The bands, and so the gap, were made self-consistent with spin–orbit coupling, with no atom moved.", "Coordinates of k are in the reciprocal axes of the conventional cell."], "caution": "The crystal's structure or ground state is in some doubt; see the notes after the results.", "structure": {"cell": {"a": 3.653, "b": 6.288, "c": 15.122, "beta": 97.52}, "sites": [["C", "2a", 0, -0.0072, 0], ["C", "2a", 0.035, 0.2045, 0.8395], ["C", "2a", 0.1261, 0.1157, 0.431], ["C", "2a", 0.1433, 0.0084, 0.3508], ["C", "2a", 0.7716, 0.3109, 0.0669], ["C", "2a", 0.8925, 0.2076, 0.9912], ["C", "2a", 0.9072, 0.3104, 0.9089], ["H", "2a", 0.0464, 0.2822, 0.7761], ["H", "2a", 0.2185, 0.2787, 0.4389], ["H", "2a", 0.4772, 0.2612, 0.6348], ["H", "2a", 0.5189, 0.506, 0.6884], ["H", "2a", 0.7532, 0.2145, 0.1262], ["H", "2a", 0.8126, 0.4731, 0.9001], ["H", "2a", 0.9828, 0.0875, 0.5627], ["O", "2a", 0.3248, 0.0175, 0.2108], ["O", "2a", 0.3407, 0.3116, 0.2864], ["N", "2a", 0.277, 0.1179, 0.2789], ["N", "2a", 0.593, 0.4069, 0.6402], ["N", "2a", 0.6876, 0.4887, 0.5657]], "relaxed_in": "r²SCAN+rVV10", "starting_structure": "a measured one from the Crystallography Open Database"}, "values": {"r²SCAN_gap_without_the_coupling_eV": 1.54, "r²SCAN_gap_with_the_coupling_eV": 1.54, "valence_top_at": "near k = (0.5, 0.49, −0.03)", "conduction_bottom_at": "zone-boundary point k = (0.5, 0, 0)", "valence_spin_splitting_meV": 0, "valence_spin_splitting_coefficient_α_eV_Å": "under 0.05", "conduction_spin_splitting_meV": 0, "conduction_spin_splitting_coefficient_α_eV_Å": "under 0.05"}, "ground_state": {"method": "r²SCAN+rVV10", "program": "dft", "energy_above_hull_meV_per_atom": 419, "magnetic_order": "none"}, "notes_on_the_results": {"notes": ["Without the coupling, neither edge is a threefold level that lies clear of the other bands, so no split-off energy is given.", "Spins at the valence edge: the band's two branches lie within 1 meV of each other. Near the zone-boundary point k = (0.5, 0.5, 0) they have no splitting that is linear in k, or one with a coefficient under 0.05 eV Å.", "Spins at the conduction edge: the band's two branches lie within 1 meV of each other. Near the zone-boundary point k = (0.5, 0, 0) they have no splitting that is linear in k, or one with a coefficient under 0.05 eV Å.", "The remaining notes are on the crystal's structure and ground state.", "Its volume ends 5% smaller than in the measured structure from which it began. The calculation leaves out thermal and zero-point expansion.", "In our tests on crystals of molecules, so narrow a gap in r²SCAN+rVV10 was typically 25 to 40% narrower than HSE06's, which may itself be too narrow."]}, "run_times": {"this_property": ["r²SCAN single point (38 atoms, 30 k-points): 13 s on 4 vCPUs (AMD EPYC).", "r²SCAN single point (38 atoms, 108 k-points): 13 s on 16 vCPUs (AMD EPYC).", "r²SCAN single point with band energies, 2 runs (38 atoms, 30 k-points): 13 s (bands at 31 k-points) and 20 s (bands at 93 k-points) on 16 vCPUs (AMD EPYC).", "r²SCAN+SOC single point with band energies (38 atoms, 30 k-points, with a search for the band edges over many further k-points): 63 s on 16 vCPUs (AMD EPYC).", "Together these used 30 vCPU-minutes."]}}